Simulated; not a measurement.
{"series": "Pb on Sc's site in different crystals", "what_changes": "the host, in order of its band gap", "about": "These values are gathered from the members' own records, and the series may have further members that aren't given here. A pair of members is compared in the methods that have both. The methods disagree on it if two put it in opposite orders, each by more than any stated margin, and it's otherwise too close to tell if one is within that margin. Signs are counted likewise. A percentage is null where the mean size is within the margin. Agreement between methods doesn't show that they're right.", "quantities": [{"quantity": "the donor level, at which it stops being positive, in eV below the conduction-band bottom", "methods_and_checks": ["Each member is one guest atom in a supercell at one k-point, corrected for the cell's size, and usually by a larger cell in r²SCAN, which in narrow gaps has four. With VASP its structures were searched for in PBEsol and relaxed in r²SCAN, with rVV10 where that is named. The hybrids HSE06 and DD-RSH-CAM, in our DFT code, start mainly from those and from each other's, and r²SCAN's levels are set against HSE06's band edges, so the three aren't independent. Spin–orbit coupling is left out. Where an element has several sites, members may be on different ones. A value that isn't settled is left out, and the members' own records have further doubts. On 104 measured levels r²SCAN was 14% of the gap off on average, which passed our mark. It missed on 3d metals on a site and in Ge. On 105 measured levels HSE06 was 13% of the gap off on average, which passed our mark. It missed on 3d metals on a site, on interstitials and in Ge. On 98 measured levels DD-RSH-CAM was 16% of the gap off on average, which passed our mark. It missed on 3d metals on a site, on interstitials, in Ge, on single acceptors, on interstitial hydrogen and on 3d metals. The tests of the method as it's run here weren't blind: the calculation, and our rules for which values count, were refined after results on those cases had been seen, though nothing was fitted to them. In earlier blind tests against measurement, all three passed our mark on hydrogen and missed it on single donors, and r²SCAN passed it on 3d metals and missed it on single acceptors. A level in the gap is never negative, so the tally of signs says nothing here."], "members": [{"member": "Sc2O3 (Ia-3)", "note": "It is (+1/−1) in each method.", "r²SCAN": 2.84, "HSE06": 2.76, "DD-RSH-CAM": 3.38}, {"member": "ScAl7N8 (Cm)", "r²SCAN": 1.65, "HSE06": 1.58, "DD-RSH-CAM": 1.64}], "agreement": {"margin": 0.05, "all methods": {"on_each_member's_sign": {"agree": 2, "disagree": 0}, "on_each_pair's_order": {"agree": 1, "disagree": 0}}, "HSE06 against r²SCAN": {"on_each_member's_sign": {"agree": 2, "disagree": 0}, "on_each_pair's_order": {"agree": 1, "disagree": 0}, "mean_difference": -0.075, "mean_absolute_difference_as_percent_of_the_mean_size": 3.3, "mean_absolute_difference_in_changes_between_members_as_percent_of_their_mean_size": 0.8}, "DD-RSH-CAM against r²SCAN": {"on_each_member's_sign": {"agree": 2, "disagree": 0}, "on_each_pair's_order": {"agree": 1, "disagree": 0}, "mean_difference": 0.265, "mean_absolute_difference_as_percent_of_the_mean_size": 12.2, "mean_absolute_difference_in_changes_between_members_as_percent_of_their_mean_size": 46.2}}}, {"quantity": "the acceptor level, at which it turns negative, in eV above the valence-band top", "methods_and_checks": ["Each member is one guest atom in a supercell at one k-point, corrected for the cell's size, and usually by a larger cell in r²SCAN, which in narrow gaps has four. With VASP its structures were searched for in PBEsol and relaxed in r²SCAN, with rVV10 where that is named. The hybrids HSE06 and DD-RSH-CAM, in our DFT code, start mainly from those and from each other's, and r²SCAN's levels are set against HSE06's band edges, so the three aren't independent. Spin–orbit coupling is left out. Where an element has several sites, members may be on different ones. A value that isn't settled is left out, and the members' own records have further doubts. On 104 measured levels r²SCAN was 14% of the gap off on average, which passed our mark. It missed on 3d metals on a site and in Ge. On 105 measured levels HSE06 was 13% of the gap off on average, which passed our mark. It missed on 3d metals on a site, on interstitials and in Ge. On 98 measured levels DD-RSH-CAM was 16% of the gap off on average, which passed our mark. It missed on 3d metals on a site, on interstitials, in Ge, on single acceptors, on interstitial hydrogen and on 3d metals. The tests of the method as it's run here weren't blind: the calculation, and our rules for which values count, were refined after results on those cases had been seen, though nothing was fitted to them. In earlier blind tests against measurement, all three passed our mark on hydrogen and missed it on single donors, and r²SCAN passed it on 3d metals and missed it on single acceptors. A level in the gap is never negative, so the tally of signs says nothing here."], "members": [{"member": "Sc2O3 (Ia-3)", "note": "It is (+1/−1) in each method.", "r²SCAN": 2.85, "HSE06": 2.96, "DD-RSH-CAM": 3.9}, {"member": "ScAl7N8 (Cm)", "r²SCAN": 3.89, "HSE06": 3.8, "DD-RSH-CAM": 4.41}], "agreement": {"margin": 0.05, "all methods": {"on_each_member's_sign": {"agree": 2, "disagree": 0}, "on_each_pair's_order": {"agree": 1, "disagree": 0}}, "HSE06 against r²SCAN": {"on_each_member's_sign": {"agree": 2, "disagree": 0}, "on_each_pair's_order": {"agree": 1, "disagree": 0}, "mean_difference": 0.01, "mean_absolute_difference_as_percent_of_the_mean_size": 3.0, "mean_absolute_difference_in_changes_between_members_as_percent_of_their_mean_size": 19.2}, "DD-RSH-CAM against r²SCAN": {"on_each_member's_sign": {"agree": 2, "disagree": 0}, "on_each_pair's_order": {"agree": 1, "disagree": 0}, "mean_difference": 0.785, "mean_absolute_difference_as_percent_of_the_mean_size": 23.3, "mean_absolute_difference_in_changes_between_members_as_percent_of_their_mean_size": 51.0}}}, {"quantity": "formation energy from the elements at 0 K, with the Fermi level in mid-gap, in eV", "methods_and_checks": ["The guest comes from its element at 0 K, and any atom that it replaces returns to its own, so no compound limits their chemical potentials. The Fermi level is in the middle of HSE06's gap, and each method has its own lowest charge there. The elements have r²SCAN's structures and magnetic orders in each method, but for weak moments and moves worth under 0.05 eV, and any change that r²SCAN found in a larger supercell is added in each. Unless it's noted otherwise, the r²SCAN and rev-vdW-DF2 values are VASP's, shifted by our DFT code's difference from it on single points in r²SCAN. The HSE06 value comes from the same code and supercells as its levels, with no dispersion forces. The rev-vdW-DF2 value comes from single points in VASP on r²SCAN's structures and spins, at each charge within 0.5 eV of the lowest in r²SCAN. HSE06's and rev-vdW-DF2's formation energies haven't been checked against measurements."], "members": [{"member": "Sc2O3 (Ia-3)", "note": "The charge in mid-gap is +1 in r²SCAN, +1 in HSE06, −1 in rev-vdW-DF2. HSE06's value rests on elemental Sc, and a hybrid is poorly suited to a metal with partly filled d bands.", "r²SCAN": 8.13, "HSE06": 8.3, "rev-vdW-DF2": 7.6}, {"member": "ScAl7N8 (Cm)", "note": "HSE06's value rests on elemental Sc, and a hybrid is poorly suited to a metal with partly filled d bands.", "r²SCAN": 6.14, "HSE06": 6.29, "rev-vdW-DF2": 6.12}], "agreement": {"margin": 0.1, "all methods": {"on_each_member's_sign": {"agree": 2, "disagree": 0}, "on_each_pair's_order": {"agree": 1, "disagree": 0}}, "HSE06 against r²SCAN": {"on_each_member's_sign": {"agree": 2, "disagree": 0}, "on_each_pair's_order": {"agree": 1, "disagree": 0}, "mean_difference": 0.16, "mean_absolute_difference_as_percent_of_the_mean_size": 2.2, "mean_absolute_difference_in_changes_between_members_as_percent_of_their_mean_size": 1.0}, "rev-vdW-DF2 against r²SCAN": {"on_each_member's_sign": {"agree": 2, "disagree": 0}, "on_each_pair's_order": {"agree": 1, "disagree": 0}, "mean_difference": -0.275, "mean_absolute_difference_as_percent_of_the_mean_size": 3.9, "mean_absolute_difference_in_changes_between_members_as_percent_of_their_mean_size": 25.6}}}]}